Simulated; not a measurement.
{"material": "amorphous SiO₂/largely crystalline HfO₂ with an oxide layer of 75% V and 25% Tc", "family": "dipole layers between amorphous silica and largely crystalline hafnia", "design": {"dopant": "Tc", "codopant": "V", "share": 75}, "added_cations_1e14_per_cm2": {"Tc": 1.81, "V": 5.44}, "method": "Learned potentials made this structure. NEP89 quenched the two films, and PET-MAD relaxed them, and then, with every mass set to 25 u, melted the middle of the stack at 5000 K, held it at 3200 K for 4.5 ps, cooled it to 1400 K in 9 ps and then to 100 K, and relaxed it. r²SCAN at 500 eV (PAW, Γ point, dipole correction) then relaxed it for up to 12 steps, towards 0.12 eV/Å. Atoms tagged 0 stayed where the potentials put them, and those tagged 2 moved as one body. The undoped stacks' and crystalline oxides' values were calculated beforehand in the DFT code, with the same PAW files. A threshold shift is the vacuum step of a blank, which is the same stack with a layer of HfO₂, less this stack's. In trials with Tc alone, no chain of bonds joined the silica to the hafnia in 8 of 11 cells. The shift of such a cell is that of two separate faces with the oxide between them, and not of a bonded gate stack.", "check_against_measurements": "This method missed its check: for six elements, differences between mean shifts were 0.32 V off, where 0.25 was allowed and predicting no change gives 0.44. That supports a large change's direction, and not its size. The other quantities are unchecked. No measured shift was compared for Tc. No measured shift was compared for V.", "limits": "There is no silicon channel, gate metal or fixed charge, and the layer was put at the interface by hand. The potentials have no explicit long-range electrostatics. PET-MAD's energies favour large dipoles more than r²SCAN's do, so it probably exaggerates differences between layers. The slab's free faces can set its gap. The melt's height is fixed by an assumed volume for each oxide, which the added thickness mostly repeats.", "note": "This is one small glass. Its step scatters from glass to glass by 0.6 to 1.2 V, depending on the layer, so only the mean of many is a prediction. A state's shares are as the DFT code divides it among the atoms, and another division would give other shares.", "zero_of_the_shifts": "The blank only adds HfO₂ to HfO₂, which should shift nothing, yet its vacuum step lies 0.26 ± 0.05 V from that of the stack with no layer, for an unknown cause. So the zero of these shifts is unsure by about that much, and those from the blank were mostly more negative than the measured ones. This layer's mean shift is negative from the blank and positive from the stack with no layer, so the calculation doesn't show which way it moves a threshold.", "left_out_of_the_mean_because": "the gap was under 0.2 eV", "r2SCAN": {"vacuum_step_hafnia_less_silica_eV": -2.038, "slab_gap_eV": 0.04, "highest_filled_state_shares": {"Si": 0.05, "O": 0.94, "Hf": 0.0, "V": 0.0, "Tc": 0.0}, "lowest_empty_state_shares": {"Si": 0.02, "O": 0.49, "Hf": 0.0, "V": 0.0, "Tc": 0.49}, "threshold_shift_V": -0.364, "largest_force_left_eV_per_angstrom": 0.111, "dopants": {"Tc": {"effective_coordination_number": 3.84, "oxygen_bond_angstrom": 1.712, "share_of_its_oxygens_on_Si": 0.25, "share_of_its_oxygens_on_Hf": 0.0}, "V": {"effective_coordination_number": 4.01, "oxygen_bond_angstrom": 1.733, "share_of_its_oxygens_on_Si": 0.38, "share_of_its_oxygens_on_Hf": 0.38}}, "Si_O_Si_bridges": 42, "oxygens_on_one_Si": 12, "O_O_bonds": 0}, "structure_from_the_learned_potentials": {"cell_angstrom": [10.5, 10.5, 30.0], "elements": "Si O O O O O Si Si Si O O Si O O O O Si O Si O O Si Si O O O Si O O Si O O Si Si O Si O Si O O Si Si Si O O O O O Si O O O O O O O O O Si O O O Si O Si O Si O O O Si O Hf Hf Hf O O O O O O O O O O O O Hf Hf Hf O O Hf Hf Hf O Hf Hf O Hf Hf O O O O O Hf O O O Hf Hf O Hf O O O Hf O Hf O O O O O O O O Hf O O O O O O Hf Hf Hf O Hf O O O O V O O O V O O O O V O O V O O O O O O O O Tc Tc O V O V O O O", "tags": "111000101110100101011000000101000111100011001001010100101011011010010101222211222112211111121122212121211122111121112212211112222212212122211122111111111111111111111111111111", "positions_angstrom": [[9.702, 4.845, 11.028], [9.026, 4.985, 9.6], [3.695, 9.777, 11.257], [1.648, 9.165, 5.407], [3.771, 7.743, 5.029], [7.476, 1.032, 5.67], [8.178, 0.885, 13.302], [8.667, 5.42, 8.083], [5.253, 3.89, 14.759], [10.27, 2.647, 16.169], [6.007, 9.48, 10.167], [5.131, 8.196, 5.816], [9.285, 8.785, 11.102], [7.151, 5.95, 7.963], [3.136, 3.356, 6.972], [5.169, 5.881, 12.638], [9.757, 3.975, 6.061], [5.661, 8.544, 12.669], [4.71, 3.02, 6.944], [3.012, 2.597, 10.39], [1.874, 4.43, 9.094], [0.182, 9.459, 6.023], [2.316, 7.725, 5.725], [6.136, 0.165, 7.692], [9.752, 8.157, 5.686], [8.655, 4.036, 7.249], [6.038, 0.501, 6.133], [5.752, 6.162, 17.424], [9.465, 2.635, 5.256], [2.008, 3.89, 10.622], [4.958, 1.707, 6.006], [1.26, 6.576, 5.306], [10.224, 6.617, 5.871], [10.449, 7.844, 11.667], [2.653, 9.129, 17.917], [4.62, 2.67, 10.019], [10.275, 7.787, 13.341], [5.891, 5.716, 6.974], [1.317, 1.88, 8.274], [0.708, 3.971, 6.778], [7.057, 9.828, 8.778], [4.408, 4.534, 12.123], [0.189, 0.71, 8.433], [9.818, 6.382, 7.442], [2.611, 1.391, 18.125], [0.458, 9.828, 7.599], [9.933, 0.17, 5.307], [5.233, 1.353, 10.743], [9.016, 1.282, 6.024], [4.732, 7.712, 15.1], [6.062, 6.858, 5.8], [0.07, 0.371, 9.984], [9.345, 1.273, 7.644], [4.539, 5.926, 7.866], [3.499, 7.6, 9.737], [2.402, 7.455, 7.336], [8.5, 4.513, 12.086], [9.585, 5.311, 5.133], [9.217, 10.387, 10.728], [2.852, 4.809, 11.684], [4.741, 8.423, 7.387], [1.336, 8.444, 11.117], [8.148, 4.071, 13.61], [5.104, 2.772, 8.489], [2.945, 8.364, 11.06], [5.697, 9.625, 5.31], [1.774, 3.389, 7.843], [10.368, 6.282, 11.351], [5.662, 4.224, 6.375], [5.19, 3.962, 10.829], [3.788, 7.325, 8.142], [7.811, 8.605, 8.229], [4.405, 4.458, 24.531], [7.905, 9.711, 24.549], [6.155, 1.794, 23.434], [7.905, 0.679, 23.157], [6.203, 9.834, 21.17], [2.193, 1.716, 14.715], [6.156, 8.416, 24.918], [4.406, 3.205, 22.946], [7.909, 8.46, 22.964], [2.317, 9.483, 14.918], [9.58, 9.801, 21.025], [6.153, 5.605, 24.964], [6.152, 0.36, 24.97], [0.808, 7.284, 19.341], [6.04, 2.0, 21.262], [2.7, 6.357, 19.396], [4.475, 8.762, 20.874], [0.802, 3.599, 17.554], [6.192, 7.271, 21.314], [4.405, 0.678, 23.149], [7.904, 8.632, 20.825], [0.825, 3.261, 20.817], [4.404, 9.712, 24.546], [0.904, 0.679, 23.15], [0.905, 4.46, 24.536], [9.525, 6.047, 19.424], [4.407, 8.458, 22.963], [7.959, 3.496, 20.79], [7.903, 4.458, 24.535], [9.61, 0.353, 17.442], [2.655, 0.362, 24.967], [6.752, 4.419, 14.353], [7.79, 10.016, 19.241], [2.644, 7.168, 21.287], [2.656, 7.048, 23.443], [9.651, 3.166, 24.91], [9.736, 4.597, 20.871], [7.986, 0.294, 9.778], [4.508, 3.342, 20.801], [0.794, 8.661, 20.842], [9.658, 8.418, 24.92], [6.128, 6.031, 19.651], [7.884, 7.296, 19.302], [4.305, 0.354, 13.541], [7.906, 5.934, 23.151], [9.654, 1.797, 23.438], [7.796, 4.838, 19.257], [9.656, 7.049, 23.444], [2.657, 5.607, 24.964], [8.688, 0.235, 14.686], [9.681, 2.012, 21.308], [6.192, 4.532, 21.127], [2.692, 2.437, 21.221], [2.656, 3.166, 24.902], [0.9, 3.206, 22.952], [9.656, 0.361, 24.971], [2.655, 1.795, 23.433], [7.904, 3.206, 22.949], [4.473, 10.335, 19.375], [9.655, 5.606, 24.964], [0.906, 5.931, 23.15], [9.612, 7.284, 21.297], [0.905, 8.457, 22.962], [9.503, 0.707, 19.478], [0.905, 9.713, 24.545], [6.156, 7.049, 23.443], [6.154, 3.164, 24.903], [6.258, 0.73, 19.666], [1.644, 4.593, 19.532], [7.652, 1.892, 16.638], [4.406, 5.931, 23.146], [2.655, 8.419, 24.916], [9.052, 1.304, 16.163], [4.349, 5.147, 15.275], [2.909, 3.593, 17.122], [5.141, 2.837, 15.962], [4.72, 7.432, 13.349], [7.867, 2.04, 19.437], [6.776, 0.368, 12.62], [10.234, 5.195, 17.732], [9.264, 0.678, 12.128], [4.485, 6.454, 16.411], [0.85, 10.251, 19.411], [4.157, 0.615, 16.389], [3.99, 2.321, 17.325], [3.213, 7.608, 12.524], [0.209, 2.438, 19.038], [4.932, 2.428, 18.811], [2.646, 9.651, 20.82], [4.53, 3.47, 13.357], [3.071, 6.478, 17.298], [9.241, 5.052, 14.419], [4.515, 7.476, 19.38], [3.231, 0.398, 14.872], [10.165, 6.596, 14.723], [4.234, 4.981, 19.693], [2.607, 10.322, 18.954], [9.48, 7.438, 15.978], [5.422, 10.319, 11.497], [0.458, 3.779, 11.148], [1.224, 6.153, 15.116], [8.252, 2.487, 13.679]]}, "structure_after_r2SCAN": {"cell_angstrom": [10.5, 10.5, 30.0], "elements": "Si O O O O O Si Si Si O O Si O O O O Si O Si O O Si Si O O O Si O O Si O O Si Si O Si O Si O O Si Si Si O O O O O Si O O O O O O O O O Si O O O Si O Si O Si O O O Si O Hf Hf Hf O O O O O O O O O O O O Hf Hf Hf O O Hf Hf Hf O Hf Hf O Hf Hf O O O O O Hf O O O Hf Hf O Hf O O O Hf O Hf O O O O O O O O Hf O O O O O O Hf Hf Hf O Hf O O O O V O O O V O O O O V O O V O O O O O O O O Tc Tc O V O V O O O", "tags": "111000101110100101011000000101000111100011001001010100101011011010010101222211222112211111121122212121211122111121112212211112222212212122211122111111111111111111111111111111", "positions_angstrom": [[9.727, 4.929, 11.008], [9.028, 4.966, 9.589], [3.704, 9.808, 11.173], [1.648, 9.165, 5.407], [3.771, 7.743, 5.029], [7.476, 1.032, 5.67], [8.163, 1.025, 13.193], [8.667, 5.42, 8.083], [5.291, 4.031, 14.693], [10.43, 2.633, 15.928], [6.015, 9.472, 10.116], [5.131, 8.196, 5.816], [9.27, 8.914, 11.232], [7.151, 5.95, 7.963], [3.136, 3.356, 6.972], [5.235, 5.991, 12.51], [9.757, 3.975, 6.061], [5.614, 8.653, 12.633], [4.71, 3.02, 6.944], [3.034, 2.643, 10.429], [1.884, 4.435, 9.089], [0.182, 9.459, 6.023], [2.316, 7.725, 5.725], [6.136, 0.165, 7.692], [9.752, 8.157, 5.686], [8.655, 4.036, 7.249], [6.038, 0.501, 6.133], [5.691, 6.214, 17.258], [9.465, 2.635, 5.256], [2.035, 3.946, 10.631], [4.958, 1.707, 6.006], [1.26, 6.576, 5.306], [10.224, 6.617, 5.871], [10.451, 7.923, 11.656], [2.566, 9.309, 17.592], [4.63, 2.708, 10.014], [10.309, 7.74, 13.345], [5.891, 5.716, 6.974], [1.317, 1.88, 8.274], [0.708, 3.971, 6.778], [7.069, 9.86, 8.78], [4.474, 4.629, 12.046], [0.189, 0.71, 8.433], [9.818, 6.382, 7.442], [2.564, 1.535, 18.017], [0.458, 9.828, 7.599], [9.933, 0.17, 5.307], [5.274, 1.381, 10.671], [9.016, 1.282, 6.024], [4.659, 7.863, 15.035], [6.062, 6.858, 5.8], [0.086, 0.364, 9.976], [9.345, 1.273, 7.644], [4.539, 5.926, 7.866], [3.477, 7.587, 9.732], [2.402, 7.455, 7.336], [8.542, 4.669, 12.101], [9.585, 5.311, 5.133], [9.218, 10.482, 10.736], [2.91, 4.898, 11.637], [4.741, 8.423, 7.387], [1.334, 8.53, 11.118], [8.143, 4.201, 13.594], [5.104, 2.772, 8.489], [2.939, 8.402, 11.027], [5.697, 9.625, 5.31], [1.774, 3.389, 7.843], [10.361, 6.398, 11.226], [5.662, 4.224, 6.375], [5.235, 4.014, 10.764], [3.788, 7.325, 8.142], [7.875, 8.66, 8.23], [4.306, 4.494, 24.314], [7.807, 9.746, 24.332], [6.056, 1.83, 23.217], [7.806, 0.714, 22.94], [6.112, 9.879, 20.953], [2.022, 2.053, 13.74], [6.058, 8.452, 24.702], [4.308, 3.241, 22.729], [7.81, 8.496, 22.747], [2.107, 9.837, 14.149], [9.486, 9.836, 20.816], [6.054, 5.641, 24.747], [6.053, 0.395, 24.753], [0.726, 7.325, 19.121], [5.947, 2.033, 21.05], [2.61, 6.386, 19.214], [4.388, 8.807, 20.659], [0.756, 3.67, 17.4], [6.093, 7.314, 21.094], [4.306, 0.714, 22.932], [7.81, 8.674, 20.609], [0.723, 3.29, 20.612], [4.306, 9.748, 24.329], [0.806, 0.715, 22.933], [0.806, 4.495, 24.32], [9.427, 6.088, 19.218], [4.309, 8.493, 22.746], [7.868, 3.527, 20.579], [7.805, 4.494, 24.318], [9.559, 0.38, 17.254], [2.556, 0.398, 24.75], [6.78, 4.627, 14.349], [7.695, 10.053, 19.024], [2.543, 7.203, 21.077], [2.558, 7.084, 23.226], [9.553, 3.202, 24.693], [9.647, 4.632, 20.651], [7.986, 0.333, 9.772], [4.415, 3.362, 20.592], [0.706, 8.704, 20.623], [9.559, 8.454, 24.703], [6.037, 6.053, 19.458], [7.797, 7.333, 19.09], [4.357, 0.642, 13.204], [7.807, 5.969, 22.934], [9.556, 1.832, 23.221], [7.709, 4.874, 19.056], [9.558, 7.085, 23.228], [2.558, 5.642, 24.747], [8.705, 0.342, 14.545], [9.59, 2.048, 21.094], [6.099, 4.559, 20.909], [2.596, 2.469, 21.004], [2.558, 3.202, 24.685], [0.802, 3.242, 22.736], [9.558, 0.397, 24.754], [2.556, 1.831, 23.216], [7.806, 3.242, 22.732], [4.385, 10.36, 19.142], [9.556, 5.642, 24.748], [0.808, 5.967, 22.933], [9.52, 7.318, 21.068], [0.807, 8.492, 22.746], [9.409, 0.741, 19.273], [0.806, 9.749, 24.328], [6.057, 7.084, 23.226], [6.055, 3.2, 24.686], [6.164, 0.772, 19.454], [1.543, 4.62, 19.31], [7.784, 2.145, 16.437], [4.308, 5.967, 22.929], [2.556, 8.454, 24.7], [9.118, 1.399, 15.989], [4.322, 5.291, 15.093], [2.84, 3.743, 16.902], [5.158, 2.98, 15.893], [4.725, 7.489, 13.302], [7.777, 2.07, 19.231], [6.823, 0.386, 12.518], [10.133, 5.236, 17.486], [9.276, 0.924, 12.035], [4.412, 6.564, 16.281], [0.768, 10.293, 19.208], [3.607, 1.022, 15.881], [3.869, 2.457, 17.125], [3.22, 7.645, 12.489], [0.103, 2.484, 18.832], [4.87, 2.472, 18.605], [2.56, 9.685, 20.584], [4.634, 3.568, 13.278], [2.984, 6.555, 17.136], [9.289, 5.117, 14.442], [4.411, 7.516, 19.172], [2.991, 0.77, 14.228], [10.221, 6.637, 14.776], [4.128, 5.008, 19.503], [2.518, 10.4, 18.734], [9.549, 7.546, 15.989], [5.436, 10.356, 11.437], [0.49, 3.883, 11.179], [1.283, 6.191, 15.128], [8.11, 2.613, 13.594]]}, "run_times": ["melt and quench of 2 cells with the learned potential PET-MAD, 64 runs (174 atoms): 2,580 to 5,944 s each on 4 vCPUs (AMD EPYC, Intel Xeon).", "r²SCAN relaxation, 127 runs (174 atoms): 127 to 1,290 s each on 16 vCPUs (AMD EPYC, Intel Xeon).", "HSE06 single point, 4 runs (174 atoms): 1,443 to 2,003 s each on 16 vCPUs (Intel Xeon)."]}